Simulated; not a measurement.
{"material": "monolayer BiOI on TaC(100)", "family": "contacts to monolayer semiconductors", "design": {"channel": "BiOI", "contact": "TaC", "face": null}, "system": "monolayer BiOI on TaC(100)", "channel": "BiOI", "contact": "TaC", "contact_structure": "rock salt", "contact_face": "(100)", "method": "One unstrained sheet on a slab of the contact, relaxed in r²SCAN+rVV10 by our DFT code, with 0.1 eV of Gaussian smearing, from a structure that the learned potential PET-MAD had chosen and relaxed. The Fermi level and the electrostatic potential are from r²SCAN+rVV10 single points in our DFT code. The work of separation is from r²SCAN+rVV10 single points on the whole and its two parts, in our DFT code. The free sheet's HSE06 band edges, from our DFT code, with spin–orbit shifts from HSE06 runs with and without the coupling in our DFT code, are placed by the electrostatic potential at the sheet's innermost atoms. The values are the cells' weighted mean. The check against measurements used spin–orbit shifts from r²SCAN+rVV10 in VASP, and wasn't repeated with the shifts that are used here.", "check_against_measurements": {"summary": "Against published spectra of 18 monolayers on clean conductors (such as those of Bruix et al.), hole barriers were 0.20 eV off (root mean square, and 0.64 at worst), and the change from one channel to another 0.13 eV off, while three monolayer transistors' electron barriers (Xing et al. and Liu et al.) were 0.16 to 0.63 eV under the calculated ones. The change from one contact to another is much less sure: in those spectra it was 0.23 eV off, no better than predicting no change (0.20), and in devices, mostly of thicker flakes that were calculated as one sheet, it was 0.34 eV off against 0.42, a gain that rests on one laboratory's series, with only 5 of 14 large calculated changes measured at half their size or more. One more measured contact gave no result, as its relaxation didn't settle. A later comparison, with one spectrum each of MoSSe, WSSe, PtTe₂, phosphorene, arsenene and PbI₂ (such as that of Sakano et al.), was worse: their hole barriers were 0.38 eV off (0.73 for phosphorene), and a change of channel 0.41 eV, against 0.73 for predicting none. Beyond those, only the dichalcogenides of Mo and W, PtSe₂, InSe and GaSe were compared. The other properties, the metallic compounds and most of the other contacts weren't.", "properties": {"electron barrier": {"bar": "missed, with an error of 0.23 eV in a change of contact in spectra, against 0.20 for predicting no change, though it met the bar in devices and, over all the spectra, for a change of channel", "least_change_taken_as_resolved": "0.45 eV"}, "hole barrier": {"bar": "missed, with an error of 0.23 eV in a change of contact in spectra, against 0.20 for predicting no change, though it met the bar in devices and, over all the spectra, for a change of channel", "least_change_taken_as_resolved": "0.45 eV"}}, "failed": {"a barrier's change between two contacts, against spectra": "an error in a change of 0.23 eV, against a bar of 0.40 and 0.20 for predicting no change, though it beat that against devices"}}, "limits": "This is an ideal, clean and static contact to an undoped sheet, unlike a metal that is evaporated straight onto one. The free sheet's edges are moved rigidly, which leaves out the contact's screening of the gap and the mixing of their states. Barriers read from transistors can be far lower. Only pure Fe, Co and Ni have spin, and no charge density wave is looked for, though a contact's free top layer can relax into one. The sheet can shift one thin slab's work function by up to about 0.3 eV.", "caution": "Some of these results are doubtful; see the notes after them.", "definitions": "The electron barrier is the sheet's conduction edge less the Fermi level, and the hole barrier the Fermi level less its valence edge. The spacing is between the two facing planes of atoms. The work of separation parts the two without letting either relax.", "free_sheet": {"structure": "matlockite type", "lattice_A": [3.984, 3.984], "ionisation_energy_eV": 6.767, "electron_affinity_eV": 4.824}, "values": {"electron_barrier_eV": -0.688, "hole_barrier_eV": 2.631, "work_function_of_slab_underside_eV": 3.641, "vacuum_level_change_on_adding_sheet_eV": 0.531, "rigid_work_of_separation_J_per_m2": 0.47, "spacing_between_outer_planes_A": 3.344}, "cells": [{"contact_thickness": "4 planes", "contact_strains": [0.0002, 0.0002], "area_A2": 79.38, "weight": 0.5, "values": {"electron_barrier_eV": -0.685, "hole_barrier_eV": 2.628, "work_function_of_slab_underside_eV": 3.631, "vacuum_level_change_on_adding_sheet_eV": 0.541, "rigid_work_of_separation_J_per_m2": 0.453, "spacing_between_outer_planes_A": 3.385}, "largest_force_eV_per_A": 0.037, "structure_from_learned_potential": {"cell_A": [[3.984, 7.969, 0.0], [-7.969, 3.984, 0.0], [0.0, 0.0, 30.353]], "symbols": ["Bi", "I", "Bi", "O", "O", "I", "Bi", "I", "Bi", "O", "O", "I", "Bi", "I", "Bi", "O", "O", "I", "Bi", "I", "Bi", "O", "O", "I", "Bi", "I", "Bi", "O", "O", "I", "Ta", "Ta", "Ta", "Ta", "Ta", "Ta", "Ta", "Ta", "C", "C", "C", "C", "C", "C", "C", "C", "Ta", "Ta", "Ta", "Ta", "Ta", "Ta", "Ta", "Ta", "C", "C", "C", "C", "C", "C", "C", "C", "Ta", "Ta", "Ta", "Ta", "Ta", "Ta", "Ta", "Ta", "C", "C", "C", "C", "C", "C", "C", "C", "Ta", "Ta", "Ta", "Ta", "Ta", "Ta", "Ta", "Ta", "C", "C", "C", "C", "C", "C", "C", "C"], "positions_A": [[-2.479, 10.497, 21.49], [-0.489, 12.483, 23.35], [-0.489, 12.486, 19.057], [-2.48, 12.487, 20.254], [-0.489, 10.493, 20.251], [-2.522, 10.457, 17.158], [-2.482, 14.482, 21.489], [-0.487, 16.47, 23.352], [-0.49, 16.472, 19.06], [-2.475, 16.482, 20.246], [-0.477, 14.477, 20.244], [-2.434, 14.519, 17.151], [1.503, 6.511, 21.487], [3.499, 8.502, 23.35], [3.495, 8.507, 19.058], [1.503, 8.5, 20.242], [3.485, 6.512, 20.244], [1.455, 6.586, 16.99], [1.504, 10.498, 21.487], [3.499, 12.482, 23.353], [3.493, 12.488, 19.046], [1.507, 12.488, 20.242], [3.5, 10.495, 20.251], [1.505, 10.491, 17.143], [1.507, 14.483, 21.487], [3.495, 16.473, 23.352], [3.497, 16.474, 19.047], [1.5, 16.46, 20.247], [3.497, 14.479, 20.235], [1.549, 14.397, 17.002], [1.006, 6.969, 13.668], [1.994, 3.979, 13.639], [-2.985, 8.971, 13.639], [-1.996, 5.984, 13.667], [-0.996, 2.986, 13.639], [0.006, 0.002, 13.627], [-4.981, 4.979, 13.627], [-3.98, 1.995, 13.639], [0.991, 1.983, 13.81], [-5.968, 2.996, 13.81], [-2.994, 3.991, 13.826], [-1.984, 0.99, 13.827], [3.003, 5.971, 13.822], [-3.995, 6.976, 13.822], [-0.989, 7.977, 13.841], [-0.002, 4.971, 13.842], [-1.992, 0.996, 11.478], [2.988, 5.977, 11.478], [-5.977, 2.988, 11.478], [-0.996, 7.969, 11.478], [0.0, 4.981, 11.478], [0.996, 1.992, 11.478], [-3.984, 6.973, 11.478], [-2.988, 3.984, 11.478], [1.992, 3.984, 11.582], [-4.981, 4.981, 11.582], [-1.992, 5.977, 11.582], [-0.996, 2.988, 11.582], [0.0, 0.0, 11.582], [-2.988, 8.965, 11.582], [-3.984, 1.992, 11.582], [0.996, 6.973, 11.582], [-0.996, 2.988, 9.378], [0.0, 0.0, 9.378], [-4.981, 4.981, 9.378], [-3.984, 1.992, 9.378], [0.996, 6.973, 9.378], [1.992, 3.984, 9.378], [-2.988, 8.965, 9.378], [-1.992, 5.977, 9.378], [2.988, 5.977, 9.26], [-3.984, 6.973, 9.26], [-0.996, 7.969, 9.26], [0.0, 4.981, 9.26], [0.996, 1.992, 9.26], [-5.977, 2.988, 9.26], [-2.988, 3.984, 9.26], [-1.992, 0.996, 9.26], [0.0, 4.981, 7.214], [0.996, 1.992, 7.214], [-3.984, 6.973, 7.214], [-2.988, 3.984, 7.214], [-1.992, 0.996, 7.214], [2.988, 5.977, 7.214], [-5.977, 2.988, 7.214], [-0.996, 7.969, 7.214], [0.0, 0.0, 7.0], [-2.988, 8.965, 7.0], [-3.984, 1.992, 7.0], [0.996, 6.973, 7.0], [1.992, 3.984, 7.0], [-4.981, 4.981, 7.0], [-1.992, 5.977, 7.0], [-0.996, 2.988, 7.0]]}, "structure_after_dft": {"cell_A": [[3.984, 7.969, 0.0], [-7.969, 3.984, 0.0], [0.0, 0.0, 30.353]], "symbols": ["Bi", "I", "Bi", "O", "O", "I", "Bi", "I", "Bi", "O", "O", "I", "Bi", "I", "Bi", "O", "O", "I", "Bi", "I", "Bi", "O", "O", "I", "Bi", "I", "Bi", "O", "O", "I", "Ta", "Ta", "Ta", "Ta", "Ta", "Ta", "Ta", "Ta", "C", "C", "C", "C", "C", "C", "C", "C", "Ta", "Ta", "Ta", "Ta", "Ta", "Ta", "Ta", "Ta", "C", "C", "C", "C", "C", "C", "C", "C", "Ta", "Ta", "Ta", "Ta", "Ta", "Ta", "Ta", "Ta", "C", "C", "C", "C", "C", "C", "C", "C", "Ta", "Ta", "Ta", "Ta", "Ta", "Ta", "Ta", "Ta", "C", "C", "C", "C", "C", "C", "C", "C"], "positions_A": [[-2.479, 10.495, 21.432], [-0.492, 12.485, 23.27], [-0.485, 12.486, 19.006], [-2.482, 12.488, 20.205], [-0.491, 10.494, 20.206], [-2.517, 10.466, 17.143], [-2.485, 14.478, 21.433], [-0.49, 16.471, 23.271], [-0.49, 16.472, 19.008], [-2.478, 16.48, 20.206], [-0.48, 14.476, 20.203], [-2.445, 14.512, 17.138], [1.502, 6.507, 21.437], [3.497, 8.504, 23.27], [3.49, 8.504, 19.006], [1.502, 8.503, 20.201], [3.484, 6.514, 20.203], [1.468, 6.555, 17.071], [1.502, 10.495, 21.434], [3.496, 12.484, 23.273], [3.493, 12.49, 18.999], [1.504, 12.486, 20.201], [3.496, 10.495, 20.206], [1.505, 10.492, 17.113], [1.503, 14.482, 21.436], [3.493, 16.475, 23.273], [3.497, 16.468, 18.999], [1.5, 16.462, 20.206], [3.495, 14.479, 20.2], [1.535, 14.43, 17.071], [1.002, 6.968, 13.657], [1.991, 3.977, 13.638], [-2.988, 8.972, 13.637], [-1.998, 5.982, 13.657], [-1.0, 2.988, 13.638], [0.002, 0.001, 13.63], [-4.983, 4.979, 13.63], [-3.982, 1.993, 13.637], [0.991, 1.986, 13.788], [-5.972, 2.994, 13.787], [-2.992, 3.989, 13.804], [-1.989, 0.992, 13.805], [2.995, 5.973, 13.805], [-3.991, 6.976, 13.804], [-0.994, 7.974, 13.82], [-0.002, 4.976, 13.821], [-1.992, 0.996, 11.463], [2.988, 5.977, 11.463], [-5.977, 2.988, 11.463], [-0.996, 7.969, 11.463], [0.0, 4.981, 11.463], [0.996, 1.992, 11.463], [-3.984, 6.973, 11.463], [-2.988, 3.984, 11.463], [1.992, 3.984, 11.596], [-4.981, 4.981, 11.596], [-1.992, 5.977, 11.596], [-0.996, 2.988, 11.596], [0.0, 0.0, 11.596], [-2.988, 8.965, 11.596], [-3.984, 1.992, 11.596], [0.996, 6.973, 11.596], [-0.996, 2.988, 9.406], [0.0, 0.0, 9.406], [-4.981, 4.981, 9.406], [-3.984, 1.992, 9.406], [0.996, 6.973, 9.406], [1.992, 3.984, 9.406], [-2.988, 8.965, 9.406], [-1.992, 5.977, 9.406], [2.988, 5.977, 9.261], [-3.984, 6.973, 9.261], [-0.996, 7.969, 9.261], [0.0, 4.981, 9.261], [0.996, 1.992, 9.261], [-5.977, 2.988, 9.261], [-2.988, 3.984, 9.261], [-1.992, 0.996, 9.261], [0.0, 4.981, 7.226], [0.996, 1.992, 7.226], [-3.984, 6.973, 7.226], [-2.988, 3.984, 7.226], [-1.992, 0.996, 7.226], [2.988, 5.977, 7.226], [-5.977, 2.988, 7.226], [-0.996, 7.969, 7.226], [0.0, 0.0, 7.028], [-2.988, 8.965, 7.028], [-3.984, 1.992, 7.028], [0.996, 6.973, 7.028], [1.992, 3.984, 7.028], [-4.981, 4.981, 7.028], [-1.992, 5.977, 7.028], [-0.996, 2.988, 7.028]]}}, {"contact_thickness": "5 planes", "contact_strains": [0.0002, 0.0002], "area_A2": 79.38, "weight": 0.5, "values": {"electron_barrier_eV": -0.691, "hole_barrier_eV": 2.634, "work_function_of_slab_underside_eV": 3.651, "vacuum_level_change_on_adding_sheet_eV": 0.521, "rigid_work_of_separation_J_per_m2": 0.487, "spacing_between_outer_planes_A": 3.303}, "largest_force_eV_per_A": 0.02, "structure_from_learned_potential": {"cell_A": [[3.984, 7.969, 0.0], [-7.969, 3.984, 0.0], [0.0, 0.0, 32.594]], "symbols": ["Bi", "I", "Bi", "O", "O", "I", "Bi", "I", "Bi", "O", "O", "I", "Bi", "I", "Bi", "O", "O", "I", "Bi", "I", "Bi", "O", "O", "I", "Bi", "I", "Bi", "O", "O", "I", "Ta", "Ta", "Ta", "Ta", "Ta", "Ta", "Ta", "Ta", "C", "C", "C", "C", "C", "C", "C", "C", "Ta", "Ta", "Ta", "Ta", "Ta", "Ta", "Ta", "Ta", "C", "C", "C", "C", "C", "C", "C", "C", "Ta", "Ta", "Ta", "Ta", "Ta", "Ta", "Ta", "Ta", "C", "C", "C", "C", "C", "C", "C", "C", "Ta", "Ta", "Ta", "Ta", "Ta", "Ta", "Ta", "Ta", "C", "C", "C", "C", "C", "C", "C", "C", "Ta", "Ta", "Ta", "Ta", "Ta", "Ta", "Ta", "Ta", "C", "C", "C", "C", "C", "C", "C", "C"], "positions_A": [[-7.516, 11.496, 23.729], [-5.527, 13.485, 25.594], [-5.527, 13.486, 21.288], [-7.522, 13.473, 22.488], [-5.524, 11.492, 22.475], [-7.473, 11.415, 19.257], [-7.517, 15.478, 23.732], [-5.527, 17.464, 25.591], [-5.528, 17.467, 21.3], [-7.518, 17.468, 22.496], [-5.528, 15.474, 22.492], [-7.561, 15.441, 19.395], [-3.536, 7.511, 23.731], [-1.54, 9.497, 25.594], [-1.543, 9.5, 21.301], [-3.528, 9.511, 22.487], [-1.531, 7.506, 22.486], [-3.49, 7.548, 19.397], [-3.535, 11.493, 23.728], [-1.539, 13.484, 25.592], [-1.542, 13.488, 21.299], [-3.534, 13.48, 22.482], [-1.552, 11.493, 22.484], [-3.579, 11.568, 19.219], [-3.534, 15.478, 23.728], [-1.539, 17.463, 25.594], [-1.545, 17.47, 21.288], [-3.532, 17.469, 22.484], [-1.538, 15.477, 22.491], [-3.535, 15.472, 19.384], [0.992, 6.978, 15.898], [1.993, 3.982, 15.871], [-2.986, 8.959, 15.871], [-1.993, 5.975, 15.858], [-0.991, 2.991, 15.873], [0.009, -0.003, 15.906], [-4.975, 4.982, 15.86], [-3.981, 1.998, 15.872], [1.006, 1.987, 16.07], [-5.962, 2.982, 16.063], [-2.98, 3.992, 16.052], [-1.987, 1.004, 16.082], [2.985, 5.966, 16.079], [-3.989, 6.962, 16.052], [-1.008, 7.972, 16.063], [-0.006, 4.986, 16.067], [-1.992, 0.996, 13.734], [2.988, 5.977, 13.734], [-5.977, 2.988, 13.734], [-0.996, 7.969, 13.734], [0.0, 4.981, 13.734], [0.996, 1.992, 13.734], [-3.984, 6.973, 13.734], [-2.988, 3.984, 13.734], [1.992, 3.984, 13.792], [-4.981, 4.981, 13.792], [-1.992, 5.977, 13.792], [-0.996, 2.988, 13.792], [0.0, 0.0, 13.792], [-2.988, 8.965, 13.792], [-3.984, 1.992, 13.792], [0.996, 6.973, 13.792], [-0.996, 2.988, 11.534], [0.0, 0.0, 11.534], [-4.981, 4.981, 11.534], [-3.984, 1.992, 11.534], [0.996, 6.973, 11.534], [1.992, 3.984, 11.534], [-2.988, 8.965, 11.534], [-1.992, 5.977, 11.534], [2.988, 5.977, 11.544], [-3.984, 6.973, 11.544], [-0.996, 7.969, 11.544], [0.0, 4.981, 11.544], [0.996, 1.992, 11.544], [-5.977, 2.988, 11.544], [-2.988, 3.984, 11.544], [-1.992, 0.996, 11.544], [0.0, 4.981, 9.366], [0.996, 1.992, 9.366], [-3.984, 6.973, 9.366], [-2.988, 3.984, 9.366], [-1.992, 0.996, 9.366], [2.988, 5.977, 9.366], [-5.977, 2.988, 9.366], [-0.996, 7.969, 9.366], [0.0, 0.0, 9.28], [-2.988, 8.965, 9.28], [-3.984, 1.992, 9.28], [0.996, 6.973, 9.28], [1.992, 3.984, 9.28], [-4.981, 4.981, 9.28], [-1.992, 5.977, 9.28], [-0.996, 2.988, 9.28], [0.996, 6.973, 7.22], [1.992, 3.984, 7.22], [-2.988, 8.965, 7.22], [-1.992, 5.977, 7.22], [-0.996, 2.988, 7.22], [0.0, 0.0, 7.22], [-4.981, 4.981, 7.22], [-3.984, 1.992, 7.22], [0.996, 1.992, 7.0], [-5.977, 2.988, 7.0], [-2.988, 3.984, 7.0], [-1.992, 0.996, 7.0], [2.988, 5.977, 7.0], [-3.984, 6.973, 7.0], [-0.996, 7.969, 7.0], [0.0, 4.981, 7.0]]}, "structure_after_dft": {"cell_A": [[3.984, 7.969, 0.0], [-7.969, 3.984, 0.0], [0.0, 0.0, 32.594]], "symbols": ["Bi", "I", "Bi", "O", "O", "I", "Bi", "I", "Bi", "O", "O", "I", "Bi", "I", "Bi", "O", "O", "I", "Bi", "I", "Bi", "O", "O", "I", "Bi", "I", "Bi", "O", "O", "I", "Ta", "Ta", "Ta", "Ta", "Ta", "Ta", "Ta", "Ta", "C", "C", "C", "C", "C", "C", "C", "C", "Ta", "Ta", "Ta", "Ta", "Ta", "Ta", "Ta", "Ta", "C", "C", "C", "C", "C", "C", "C", "C", "Ta", "Ta", "Ta", "Ta", "Ta", "Ta", "Ta", "Ta", "C", "C", "C", "C", "C", "C", "C", "C", "Ta", "Ta", "Ta", "Ta", "Ta", "Ta", "Ta", "Ta", "C", "C", "C", "C", "C", "C", "C", "C", "Ta", "Ta", "Ta", "Ta", "Ta", "Ta", "Ta", "Ta", "C", "C", "C", "C", "C", "C", "C", "C"], "positions_A": [[-7.519, 11.495, 23.64], [-5.529, 13.488, 25.481], [-5.524, 13.48, 21.2], [-7.523, 13.472, 22.409], [-5.526, 11.49, 22.402], [-7.47, 11.427, 19.254], [-7.515, 15.476, 23.636], [-5.53, 17.467, 25.477], [-5.522, 17.465, 21.209], [-7.518, 17.469, 22.408], [-5.529, 15.476, 22.41], [-7.56, 15.442, 19.348], [-3.537, 7.506, 23.636], [-1.542, 9.5, 25.48], [-1.543, 9.5, 21.211], [-3.529, 9.511, 22.408], [-1.53, 7.503, 22.404], [-3.493, 7.547, 19.346], [-3.535, 11.489, 23.641], [-1.538, 13.486, 25.478], [-1.547, 13.486, 21.209], [-3.536, 13.484, 22.404], [-1.554, 11.496, 22.404], [-3.571, 11.547, 19.26], [-3.534, 15.476, 23.638], [-1.54, 17.464, 25.481], [-1.543, 17.472, 21.2], [-3.533, 17.466, 22.403], [-1.54, 15.476, 22.411], [-3.539, 15.469, 19.318], [0.986, 6.981, 15.941], [1.988, 3.984, 15.913], [-2.99, 8.953, 15.915], [-1.995, 5.973, 15.904], [-0.991, 2.989, 15.915], [0.008, -0.007, 15.942], [-4.977, 4.984, 15.905], [-3.984, 2.004, 15.914], [1.001, 1.989, 16.085], [-5.967, 2.985, 16.085], [-2.981, 3.992, 16.068], [-1.991, 1.004, 16.102], [2.986, 5.969, 16.102], [-3.991, 6.965, 16.068], [-1.007, 7.972, 16.082], [-0.005, 4.986, 16.083], [-1.992, 0.996, 13.81], [2.988, 5.977, 13.81], [-5.977, 2.988, 13.81], [-0.996, 7.969, 13.81], [0.0, 4.981, 13.81], [0.996, 1.992, 13.81], [-3.984, 6.973, 13.81], [-2.988, 3.984, 13.81], [1.992, 3.984, 13.806], [-4.981, 4.981, 13.806], [-1.992, 5.977, 13.806], [-0.996, 2.988, 13.806], [0.0, 0.0, 13.806], [-2.988, 8.965, 13.806], [-3.984, 1.992, 13.806], [0.996, 6.973, 13.806], [-0.996, 2.988, 11.575], [0.0, 0.0, 11.575], [-4.981, 4.981, 11.575], [-3.984, 1.992, 11.575], [0.996, 6.973, 11.575], [1.992, 3.984, 11.575], [-2.988, 8.965, 11.575], [-1.992, 5.977, 11.575], [2.988, 5.977, 11.582], [-3.984, 6.973, 11.582], [-0.996, 7.969, 11.582], [0.0, 4.981, 11.582], [0.996, 1.992, 11.582], [-5.977, 2.988, 11.582], [-2.988, 3.984, 11.582], [-1.992, 0.996, 11.582], [0.0, 4.981, 9.362], [0.996, 1.992, 9.362], [-3.984, 6.973, 9.362], [-2.988, 3.984, 9.362], [-1.992, 0.996, 9.362], [2.988, 5.977, 9.362], [-5.977, 2.988, 9.362], [-0.996, 7.969, 9.362], [0.0, 0.0, 9.354], [-2.988, 8.965, 9.354], [-3.984, 1.992, 9.354], [0.996, 6.973, 9.354], [1.992, 3.984, 9.354], [-4.981, 4.981, 9.354], [-1.992, 5.977, 9.354], [-0.996, 2.988, 9.354], [0.996, 6.973, 7.257], [1.992, 3.984, 7.257], [-2.988, 8.965, 7.257], [-1.992, 5.977, 7.257], [-0.996, 2.988, 7.257], [0.0, 0.0, 7.257], [-4.981, 4.981, 7.257], [-3.984, 1.992, 7.257], [0.996, 1.992, 7.05], [-5.977, 2.988, 7.05], [-2.988, 3.984, 7.05], [-1.992, 0.996, 7.05], [2.988, 5.977, 7.05], [-3.984, 6.973, 7.05], [-0.996, 7.969, 7.05], [0.0, 4.981, 7.05]]}}], "notes_on_the_results": {"notes": ["in the slab's own method the sheet's conduction edge lies at −0.53 eV from the Fermi level, so with 0.1 eV of smearing electrons enter that band and hold the Fermi level there; the electron barrier uses HSE06's edge with its spin–orbit shift, which lies at −0.16 eV from that one", "a negative electron barrier means that there is none, and its size is overstated, by up to 0.16 eV, since in the slab's own method, which has no spin–orbit coupling, that band begins to fill so much later"]}, "run_times": ["starting structure from the learned potential PET-MAD, 2 runs (94 to 110 atoms): 31 to 36 s each on 16 vCPUs (Intel Xeon).", "r²SCAN+rVV10 relaxation in our DFT code (94 atoms): 270 s on 16 vCPUs (AMD EPYC).", "r²SCAN+rVV10 single point in our DFT code, 2 runs (94 to 110 atoms): 130 to 545 s each on 60 vCPUs (AMD EPYC, Intel Xeon).", "r²SCAN+rVV10 single points on the whole and its two parts in our DFT code (94 atoms): 241 s on 16 vCPUs (AMD EPYC).", "r²SCAN+rVV10 relaxation in our DFT code (110 atoms): 190 s on 60 vCPUs (AMD EPYC).", "r²SCAN+rVV10 single points on the whole and its two parts in our DFT code (110 atoms): 203 s on 60 vCPUs (Intel Xeon).", "HSE06 run on the free sheet of BiOI for its spin–orbit shifts, without the coupling, started from r²SCAN, in our DFT code (6 atoms): 30 s on 16 vCPUs (Intel Xeon).", "HSE06 run on the free sheet of BiOI for its spin–orbit shifts, with the coupling, started from r²SCAN, in our DFT code (6 atoms): 369 s on 16 vCPUs (Intel Xeon)."]}